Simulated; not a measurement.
{"formula": "Gd", "space_group": "P6_3/mmc", "property": "formation and cohesive energy", "units": {"cohesive energy": "eV per atom"}, "notes": ["The measured volume is a single paper's, mostly at room temperature, and other papers' can differ from it by 1 or 2%.", "These energies are for 0 K, without zero-point motion, and without spin–orbit coupling unless their method names it.", "The starting structure is a measured one from the Crystallography Open Database, with 2 atoms in the primitive cell.", "Each ground state has the lowest of a few collinear magnetic orders, which needn't be the real crystal's.", "A method without structure_from relaxed the crystal itself. Its time sums all of its runs on this crystal, with any search of magnetic orders. A method with structure_from starts from that ground state, whose runs its time leaves out, and so does one with relaxed_again_from, which then relaxes the crystal by its own method. Runs on elements and free atoms, which many crystals share, are mostly left out too. Machines differ, so like runs' times can differ severalfold. K-points are counted before symmetry."], "calculated": {"meta-GGAs": [{"method": "r²SCAN", "program": "our DFT code", "values": {"cohesive energy": 4.02}, "volume_above_measured_percent": 2.4, "magnetic_order": "ferromagnetic", "vCPU_hours": 1.1, "longest_run": "Our DFT code, r²SCAN single point (4 atoms, 504 k-points, spin-polarised, light settings): 88 s on 4 vCPUs (Intel Xeon)"}, {"method": "r²SCAN", "program": "VASP 6.6.1", "values": {"cohesive energy": 4.02}, "volume_above_measured_percent": 2.6, "magnetic_order": "ferromagnetic"}, {"method": "r²SCAN+rVV10", "program": "our DFT code", "values": {"cohesive energy": 4.29}, "volume_above_measured_percent": 0.3, "magnetic_order": "ferromagnetic", "vCPU_hours": 1.1, "longest_run": "Our DFT code, r²SCAN+rVV10 single point (4 atoms, 504 k-points, spin-polarised, light settings): 57 s on 4 vCPUs (Intel Xeon)"}]}, "without_a_value": [{"methods": ["SCAN in VASP"], "why": "Our set-up doesn't run it."}, {"methods": ["revTPSS in VASP"], "why": "Our set-up doesn't run it."}, {"methods": ["MS2 in VASP"], "why": "Our set-up doesn't run it."}, {"methods": ["OFR2 in VASP"], "why": "Our set-up doesn't run it."}]}